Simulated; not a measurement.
{"formula": "Ba7Ga4As9", "space_group": "Pmmn", "property": "relaxed structure and formation energy", "method": {"name": "r²SCAN+rVV10", "program": "dft", "known_error": "On compounds with a large volume per atom in our tests, it missed measured formation enthalpies by 0.06 eV per atom and volumes by 1.7% on average. Its competing phases and elements may have used any of our builds. Put on one zero, their energies agreed within 0.13 meV per atom in nine of ten, but about one magnetic run in fifty ended in another state."}, "notes": ["A learned potential took the relaxation's first steps, and DFT finished it. No distortion of lower symmetry was looked for, except any that an order of spins or orbitals brings, so the crystal may be unstable against one.", "The hull is built from a list of measured and predicted phases of these elements, in the same method. Most of those were relaxed by a learned potential and then loosely by DFT, which in a few left the potential's cell as it was.", "The states at the Fermi level are averaged over about 0.1 eV.", "A label such as Ba1 counts that element's sites, in the structure's order.", "The formation energy is relative to bcc Ba, α-Ga and grey As.", "Our list of phases has no other structure of this formula, so none was compared."], "values": {"formation_energy_eV_per_atom": -1.121, "energy_above_hull_meV_per_atom": 0, "cohesive_energy_eV_per_atom": 3.88, "band_gap_eV": 0.0, "states_at_fermi_level_per_eV_per_atom": 0.03, "unenhanced_sommerfeld_coefficient_mJ_per_K2_per_mol_of_atoms": 0.08, "density_g_per_cm3": 5.42, "volume_Å3_per_atom": 29.34, "magnetic_order": "none", "dimensions_of_bonding": 3, "is_polar": false, "nearest_neighbours_Å": {"Ga–As": 2.42, "Ba–As": 3.08}, "neighbours": {"Ba1": "5 As (1 at 3.08 and 4 at 3.22 Å) and 2 Ga at 3.22 Å [1 more As at 3.71 Å]", "Ba2": "7 As at 3.30 to 4.01 Å and 1 Ga at 3.45 Å [1 more As at 4.14 Å]", "Ba3": "7 As at 3.27 to 3.59 Å and 1 Ga at 3.43 Å", "Ga1 and Ga2": "4 As at 2.42 to 2.55 Å [GaAs₄, with angles of 90 to 124°]", "As1": "2 Ga at 2.47 Å (118° apart) and 5 Ba (1 at 3.08 and 4 at 3.59 Å)", "As2": "2 Ga at 2.54 Å (90° apart) and 4 Ba at 3.45 Å", "As3": "2 Ga at 2.55 Å (90° apart) and 6 Ba (4 at 3.54 and 2 at 4.01 Å)", "As4": "1 Ga at 2.42 Å and 6 Ba at 3.27 to 3.67 Å", "As5": "2 Ga at 2.48 and 2.55 Å (110° apart) and 5 Ba at 3.22 to 3.49 Å"}, "shortest_distances_of_other_pairs_Å": {"Ga–Ga": 3.6}, "lowest_mixture_of_other_formulas": [{"formula": "Ba3Ga2As4", "space_group": "C2/c", "share_of_atoms": 0.825, "formation_energy_eV_per_atom": -1.074, "structure_is_by_analogy": true}, {"formula": "Ba3GaAs3", "space_group": "Pnma", "share_of_atoms": 0.117, "formation_energy_eV_per_atom": -1.243, "structure_is_from": "the Materials Project"}, {"formula": "Ba3As4", "space_group": "Fdd2", "share_of_atoms": 0.058, "formation_energy_eV_per_atom": -1.213, "structure_is_by_analogy": true}], "energy_above_that_mixture_meV_per_atom": -19}, "measured": ["Measured: density 5.4 g/cm³ (orthorhombic, single crystal, calculated from X-ray cell)."], "structure": {"origin_choice": 2, "cell": {"a": 10.184, "b": 16.984, "c": 6.784}, "sites": [["Ba", "2a", 0.25, 0.25, 0.0935], ["Ba", "4e", 0.25, 0.535, 0.0474], ["Ba", "8g", 0.0263, 0.6253, 0.5545], ["Ga", "4e", 0.25, 0.1255, 0.7349], ["Ga", "4f", 0.5731, 0.25, 0.9306], ["As", "2a", 0.25, 0.25, 0.5474], ["As", "2b", 0.25, 0.75, 0.3339], ["As", "2b", 0.25, 0.75, 0.804], ["As", "4e", 0.25, 0.0119, 0.5192], ["As", "8g", 0.0413, 0.1209, 0.9415]], "relaxed_in": "r²SCAN+rVV10", "before_relaxation": {"source": "a calculated one from the Materials Project", "space_group": "Pmmn", "origin_choice": 2, "cell": {"a": 10.245, "b": 17.189, "c": 6.865}, "sites": [["Ba", "2a", 0.25, 0.25, 0.0946], ["Ba", "4e", 0.25, 0.5338, 0.0489], ["Ba", "8g", 0.0273, 0.6253, 0.5544], ["Ga", "4e", 0.25, 0.1265, 0.7344], ["Ga", "4f", 0.5735, 0.25, 0.9303], ["As", "2a", 0.25, 0.25, 0.5477], ["As", "2b", 0.25, 0.75, 0.3325], ["As", "2b", 0.25, 0.75, 0.8074], ["As", "4e", 0.25, 0.0129, 0.5223], ["As", "8g", 0.0413, 0.1221, 0.9396]]}}, "notes_on_the_results": {"notes": ["Through its 5 As, Ba1 shares edges with 6 Ba and 4 Ga, and corners with 8 Ba (Ba–As–Ba 115 to 152°) and 2 Ga. Through its 7 As, Ba2 shares faces with 2 Ba and 1 Ga, edges with 9 Ba and 2 Ga, and corners with 7 Ba and 5 Ga. Through its 7 As, Ba3 shares faces with 3 Ba and 1 Ga, edges with 7 Ba and 2 Ga, and corners with 7 Ba and 5 Ga. Through its 4 As, Ga1 shares faces with 3 Ba, an edge with 1 Ba, and corners with 10 Ba and 3 Ga (Ga–As–Ga 110 to 118°). Through its 4 As, Ga2 shares edges with 7 Ba and 1 Ga, and corners with 6 Ba and 2 Ga (Ga–As–Ga 110°).", "The relaxed crystal is itself among the listed phases, one from the Materials Project, and the Materials Project or the COD lists a sample in its space group.", "No moments survive from a start with parallel spins."]}, "run_times": {"relaxation_and_ground_state": ["The learned potential PET-MAD, first guess at the structure, which DFT may not use (40 atoms): 16 s on 4 vCPUs (AMD EPYC).", "r²SCAN+rVV10 single point, 4 runs (40 atoms): from 23 s (36 k-points, light settings) to 41 s (80 k-points) on 16 vCPUs (AMD EPYC), summing to 2.4 min.", "r²SCAN+rVV10 relaxation (40 atoms, 36 k-points, 6 steps): 71 s on 16 vCPUs (AMD EPYC).", "r²SCAN+rVV10 single point with band energies (40 atoms, 40 k-points, bands at 72 k-points): 93 s on 16 vCPUs (AMD EPYC).", "Together these used 82 vCPU-minutes."]}}